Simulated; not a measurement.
{"step": "Al(N(CH3)2)3* → Al(N(CH3)2)2* + N(CH3)2*", "covered_by": "hfac*, 4 in the cell, or 2.2 a nm²", "abbreviations": {"hfac": "hexafluoroacetylacetonate, C5HO2F6"}, "face": "θ-CuAl₂(001)", "about": "Part of a network of reactions for the thermal atomic layer deposition of CuAl2 on itself. The slab was cut from the crystal at rev-vdW-DF2's lattice (a = 6.044, c = 4.870 Å), and is 7.1 Å thick, with its lowest 55% of atoms held and Al outermost. In rev-vdW-DF2 it had the lowest surface energy of 29 endings of 9 low-index faces that aren't polar, each in its smallest cell, at chemical potentials midway between those of the film's equilibria with its two neighbouring solids. In rev-vdW-DF2's tests of this slab with Cl, CO and an adatom, a finer k-mesh than the energies' moved an energy of adsorption by up to 0.07 eV (5.8%), a wider cell (where the site was the same) by 0.02 eV (1.8%), and more held layers by 0.10 eV (8.0%), where the percentages are of those energies' mean size. The film is taken to be this form of the crystal, though it may grow in another, or be amorphous.", "method": "Plane-wave PAW DFT in our DFT code. rev-vdW-DF2 made the structures and vibrations, from starts that learned potentials proposed, and r²SCAN+rVV10, optB88-vdW and RPBE are single points on those structures. optB88-vdW is close kin to rev-vdW-DF2, so their agreement shows little. RPBE has no dispersion, so it binds large fragments too weakly, to the slab and to each other. A star marks what is adsorbed. Energies are electronic, with no zero-point energy unless they say so. PET-MAD ran with D3 dispersion. The slab is Al80Cu30, with its lowest 60 atoms held, in a cell of 1.83 nm² by 27.5 Å, with a dipole correction. Its k-mesh is 2×2 shifted for structures and 3×3 for energies, which are extrapolated from a Gaussian smearing of 0.2 eV. Each energy had a search for lower electronic states. rev-vdW-DF2's also tested for a magnet, and the other methods have spin only where it found one. In a bond or a structure the slab's atoms are marked (s) and the layer's (l), and z is from the slab's highest atom under the layer alone. Atoms count as bonded within 1.22 times the sum of their covalent radii plus 0.1 Å, and hollows of different stacking aren't told apart. Wavenumbers are with the slab held still, so by the reduced mass the stretch of a bond to one of its atoms is too low, by up to about half where that atom is much the lighter. The layer is held still too, so the stretch of a heavy atom's bond to one of its light atoms can be several times too low. The layer's copies are spectators, and whatever the equation names is added to them. Every structure has that same count, which stay whole on the slab but are arranged anew, and its energy is taken against the layer alone, as its own search arranged it, which needn't be the lowest way. What is added can squeeze the spectators into the rest of a small cell, which can cost more than on a wide face at this coverage. Only a metal atom that is added, bare or in a complex, may bond to spectators, and not if one of its ligands is their like. Any other bond to one counts as another species, and so as another step. Whether such a layer would form, or last at a process's temperature, isn't tested here. Each reactant and product is at its lowest found, in a cell of its own with the whole layer. But Al(N(CH3)2)3* was sought by landing the free molecule, so a lower form may lie behind a barrier. A path may pass through such a form, and the values still count from the given one.", "the_layer_alone_in_rev-vdW-DF2": {"copies_by_their_bonds": {"C to 1 Al; O to 1 Al; O to 2 Al": 2, "C to 1 Al; O to 2 Al (×2)": 2}}, "search": "The learned potential PET-MAD began 18 scans and 40 guesses with the bonds half made, tried tops in 80 further arrangements of the spectators, and refined the lowest. DFT tried 3 of its lowest paths, and a lower one may exist. Moves between sites, of the spectators too, are taken to be faster than the step.", "known_errors": ["Against 15 barriers of small molecules on Ru, Rh, Ir and NiAl, derived from measurements (three are those of functionals that match molecular beams, one of them RPBE), the mean absolute error was 0.41 eV (46% of the mean size) in rev-vdW-DF2, 0.50 (55%) in r²SCAN+rVV10, 0.35 (39%) in optB88-vdW and 0.16 (18%) in RPBE. On average rev-vdW-DF2 put the 7 from the gas 0.56 eV (77%) too low, the 5 splittings on the surface 0.29 eV (31%) too low and the 3 recombinations 0.28 eV (22%) too high. In rev-vdW-DF2, 29 differences between them of over 0.2 eV (0.87 on average) were 58% off, and 86% had the right sign. So rev-vdW-DF2 missed our pass mark (0.2 eV and 25%, with differences under 50% off and 85% right in sign). RPBE met it. Trends between faces are barely tested. No measured case had a halogen, a precursor or a large ligand, or was on Mo or a silicide.", "In all 26 whole reactions that were checked against tabulated enthalpies (of metal halides, carbonyls and RuO₄), all four methods put the way from the gaseous precursor to the film too far uphill, by a mean 1.6 to 1.9 eV a molecule (47% to 57% of the mean size). Their spread doesn't show this error, and how it's shared among the steps is unknown.", "That check is of clean faces. Among spectators only two values were checked, water's binding among O on Ru and CO's barrier to burning among O on Rh (with 0.44 of a layer, against the measured 0.5), and the mean absolute error was 0.18 eV (20% of the mean size) in rev-vdW-DF2, 0.33 (37%) in r²SCAN+rVV10, 0.18 (21%) in optB88-vdW and 0.27 (30%) in RPBE. These are too few for a pass.", "A lower arrangement may exist. A fragment that is no step's reactant has seldom had such a start.", "Of 161 random states and tops on covered faces, a search twice as long from another seed found one lower by over 0.1 eV for 29 (18%), by 1.12 eV at most, and only a higher one for 25. It found one for 1 of the 2 that had none.", "In 14 random cases with no spin in the narrower cells, VASP's r²SCAN+rVV10 gave the saddles' heights over their two ends within 0.008 eV of this program's on average (1.0% of their mean size), and 0.04 eV at worst."], "outcome": "The top is a saddle that was converged on DFT's forces, with a negative curvature along its mode. DFT relaxations from its two sides gave the structures before and after it. Those could stop at 0.05 eV/Å, so either may be a shelf and no true minimum.", "top_above_the_reactants_eV": {"covered": {"rev-vdW-DF2": 1.65, "r²SCAN+rVV10": 1.69, "optB88-vdW": 1.68, "RPBE": 1.78, "range": "0.13 eV, 8% of their mean size (0.04 eV without RPBE)"}, "clean": {"rev-vdW-DF2": 0.87, "r²SCAN+rVV10": 1.09, "optB88-vdW": 0.84, "RPBE": 0.59}}, "top_above_the_free_molecule_eV": {"covered": {"r²SCAN+rVV10": -0.08, "optB88-vdW": -0.04, "RPBE": 3.41, "signs": "differ"}, "clean": {"rev-vdW-DF2": -1.82, "r²SCAN+rVV10": -1.83, "optB88-vdW": -1.95, "RPBE": -0.48}}, "rise_of_the_top_from_the_clean_face_eV": {"rev-vdW-DF2": 2.13, "r²SCAN+rVV10": 1.75, "optB88-vdW": 1.91, "RPBE": 3.89, "range": "2.14 eV, 88% of their mean size (0.38 eV without RPBE)", "signs": "agree"}, "rates": {"about": "By transition-state theory, at kT/h over the highest in free energy of the top and the two sides, with no tunnelling, diffusion or count of equivalent paths. Where two fragments meet, a constant is per site, and is to be multiplied by both coverages. The adsorbate's atoms vibrate harmonically on a rigid slab, with imaginary modes and those under 50 cm⁻¹ raised to that, which understates the entropy of what is loosely bound. They leave out the layer's own vibrations and the entropy of its arrangements. The products apart have no energy here, so no rise to them is counted.", "°C": [200, 300, 400], "forward": {"rev-vdW-DF2_zero_point_change_to_the_top_eV": 0.0, "rev-vdW-DF2_prefactor_over_the_top_at_300_°C_per_s": "2.1e+12", "log10_rate_constant_per_s": {"rev-vdW-DF2": [-5.2, -2.1, 0.0], "r²SCAN+rVV10": [-5.7, -2.5, -0.3], "optB88-vdW": [-5.6, -2.4, -0.2], "RPBE": [-6.6, -3.3, -1.0], "range": [1.4, 1.2, 1.0], "range_without_RPBE": [0.5, 0.4, 0.3]}}, "from_the_gas": {"about": "Of an ideal gas that is trapped at every collision, and then either leaves or takes this step, on 15 sites a nm². It assumes a free way to where the path begins, which may be a ready hole in the layer, so the real chance may be orders of magnitude lower.", "collisions_per_site_and_s_at_10_Pa": [6400.0, 5800.0, 5400.0], "log10_chance_per_collision_if_the_way_in_is_free": {"rev-vdW-DF2": [-13.7, -12.8, -12.2], "r²SCAN+rVV10": [-9.5, -9.4, -9.2], "optB88-vdW": [-9.9, -9.7, -9.5], "RPBE": [-46.7, -40.0, -35.3], "range": [37.2, 30.6, 26.1], "range_without_RPBE": [4.2, 3.4, 3.0]}}}, "in_rev-vdW-DF2": {"apart": {"Al(N(CH3)2)3*": "N to 1 Al (×2); Al to a spectator's O"}, "along_the_path": {"before": {"eV_against_the_top_on_the_structures_mesh": -1.54, "parting_Al1–N24_Å": 1.94, "bonded": "N to 1 Al (×2); Al to a spectator's O"}, "top": {"eV_against_the_top_on_the_structures_mesh": 0.0, "parting_Al1–N24_Å": 3.02, "bonded": "Al to 1 Al; N to 1 Al (×2); Al to a spectator's O (×2)"}, "after": {"eV_against_the_top_on_the_structures_mesh": -0.4, "parting_Al1–N24_Å": 4.3, "bonded": "N to 1 Al (×2); Al to a spectator's O (×2); Al to a spectator's C"}}, "at_the_top": {"bonds_to_the_slab_Å": {"Al1–Al(s)": [2.99], "N6–Al(s)": [2.06], "N24–Al(s)": [1.91]}, "own_bonds_Å": {"Al1–N6": 1.93, "C2–N6": 1.5, "N6–C7": 1.49, "Al1–N15": 1.81, "C11–N15": 1.46, "N15–C16": 1.46, "C20–N24": 1.48, "N24–C25": 1.46}, "bader_charge_e": 0.09, "bader_charges_e": {"Al1": 2.44, "C2": 0.24, "N6": -1.5, "C7": 0.27, "C11": 0.36, "N15": -1.41, "C16": 0.34, "C20": 0.3, "N24": -1.36, "C25": 0.33}, "work_function_eV": {"the_layer_alone": 4.97, "with_it": 4.63}, "wavenumbers_cm-1": "45i 90 108 112 135 155 164 187 188 202 206 222 231 235 246 263 273 283 285 302 320 354 377 391 422 461 486 508 593 635 875 914 971 1000 1030 1049 1070 1078 1082 1093 1098 1122 1126 1128 1146 1198 1201 1250 1383 1388 1398 1402 1413 1416 1423 1426 1428 1439 1442 1446 1449 1451 1453 1454 1469 1473 2846 2870 2883 2884 2908 2928 2934 2950 2953 2953 3001 3006 3011 3043 3046 3078 3083 3087", "to_the_nearest_spectators_Å": ["Al1–O(l) 1.87", "Al1–O(l) 2.07", "H28–F(l) 2.41", "H23–C(l) 2.45"], "structure_Å": "Al1 0.00 0.00 2.51; C2 2.65 0.58 2.50; H3 2.87 -0.37 2.01; H4 3.49 1.27 2.34; H5 2.55 0.40 3.59; N6 1.40 1.21 1.96; C7 1.34 2.53 2.64; H8 1.37 2.41 3.73; H9 0.45 3.09 2.35; H10 2.24 3.10 2.35; C11 -0.11 -1.19 5.24; H12 -0.99 -1.15 5.92; H13 0.80 -1.15 5.88; H14 -0.12 -2.16 4.74; N15 -0.15 -0.07 4.31; C16 -0.32 1.15 5.08; H17 0.56 1.37 5.73; H18 -1.19 1.06 5.76; H19 -0.51 2.03 4.45; C20 -3.19 1.30 2.95; H21 -3.67 0.43 2.50; H22 -2.67 0.98 3.86; H23 -4.00 2.00 3.25; N24 -2.26 1.95 2.01; C25 -2.03 3.30 2.52; H26 -1.76 3.28 3.59; H27 -1.23 3.82 1.98; H28 -2.93 3.94 2.43; Al(s) -1.19 -0.67 -0.15; Al(s) 1.59 1.64 -0.04; Al(s) -2.75 1.75 0.18; O(l) -1.53 -0.76 1.76; O(l) 0.84 -1.41 1.25; F(l) -3.85 6.13 2.05; C(l) -6.40 2.10 2.81"}}, "notes": ["Al(N(CH3)2)3* is bound differently on the clean face (Al to 3 Al; N to 1 Al (×2)), so the two faces' values are of unlike states.", "The two faces' tops are bound in unlike ways, so their difference includes a change of path.", "In RPBE the reactant lies above the free molecule at this structure, so barriers and rates from that state mean little there."], "notes_on_the_results": {"doubts": ["Al(N(CH3)2)3*, with the layer, moves an atom of the slab by about 0.81 Å, so it doesn't simply lie on the face as that was cut.", "The top, with the layer, moves an atom of the slab by about 0.83 Å, so it doesn't simply lie on the face as that was cut."]}, "run_times": ["a search for a fragment's layers with the learned potential PET-MAD (208 atoms): 3,384 s on 16 vCPUs (AMD EPYC).", "anneals by molecular dynamics, and relaxations with a learned potential, and not DFT (166 atoms): 98 s on one shared H100.", "relaxations with a learned potential, and not DFT (166 atoms): 2 s on one shared H100.", "rev-vdW-DF2 relaxation of a slab in our DFT code, 5 runs (166 atoms): 114 to 433 s each on 16 vCPUs (AMD EPYC, Intel Xeon).", "rev-vdW-DF2 single point on a slab in our DFT code, with a search for lower electronic states, 2 runs (166 atoms): 284 to 302 s each on 16 vCPUs (AMD EPYC, Intel Xeon).", "a search for a fragment's poses with the learned potential PET-MAD (138 atoms): 2,027 s on 16 vCPUs (AMD EPYC).", "a search for a step's saddles with the learned potential PET-MAD, 2 runs (138 to 194 atoms): 1,009 to 5,418 s each on 16 vCPUs (Intel Xeon).", "a search for a fragment's poses among spectators with the learned potential PET-MAD (194 atoms): 2,315 s on 16 vCPUs (AMD EPYC).", "rev-vdW-DF2 search for a saddle and its ends in our DFT code, with the learned potential PET-MAD choosing the steps (194 atoms): 3,490 s on 16 vCPUs (Intel Xeon).", "a run of our DFT code that needed more memory, 2 runs (166 to 194 atoms): 320 to 325 s each on 16 vCPUs (AMD EPYC).", "rev-vdW-DF2 single point on a slab in our DFT code, with a search for lower electronic states, 2 runs (166 to 194 atoms): 151 to 229 s each on 32 vCPUs (AMD EPYC).", "r²SCAN+rVV10 single point on a slab in our DFT code, with a search for lower electronic states, 2 runs (166 to 194 atoms): 391 to 549 s each on 16 vCPUs (Intel Xeon).", "optB88-vdW single point on a slab in our DFT code, with a search for lower electronic states, 2 runs (166 to 194 atoms): 143 to 150 s each on 16 vCPUs (AMD EPYC, Intel Xeon).", "RPBE single point on a slab in our DFT code, with a search for lower electronic states, 2 runs (166 to 194 atoms): 97 to 142 s each on 16 vCPUs (AMD EPYC, Intel Xeon).", "rev-vdW-DF2 force constants of an adsorbate by finite differences in our DFT code, 5 runs (194 atoms): 1,037 to 3,711 s each on 16 vCPUs (AMD EPYC, Intel Xeon)."]}